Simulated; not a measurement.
{"formula": "NiCu", "space_group": "Pnma", "property": "plasma frequency and Fermi velocity", "method": {"name": "r²SCAN", "program": "The DFT code and BoltzTraP2 26.3.1", "known_error": "In our tests on 28 metals, its plasma frequencies missed the measured ones by 13% in the median and were mostly too high, most of all in the magnets Fe and FeSn, at 1.7 and 2.6 times the measured."}, "notes": ["BoltzTraP2 interpolated the bands from 952 irreducible k-points. The sums over the Fermi surface are at 300 K, without spin–orbit coupling. The plasma frequency is Drude's, unscreened. All electrons are taken to have one mean free path λ, which isn't calculated. Correlations that make electrons heavier are left out.", "These are the figures of the magnetic order that is given, and can change much with that order.", "The remaining notes are on the crystal's structure and ground state.", "r²SCAN can give a metal moments that are too large, or that the real one lacks, and can choose the wrong order."], "caution": "The crystal's structure or ground state is in some doubt; see the notes after the results.", "values": {"plasma_frequency_eV": 4.95, "rms_fermi_velocity_1e5_m_per_s": 2.86, "resistivity_times_mean_free_path_1e-16_ohm_m2": 9.54, "lowest_plasma_frequency_eV": 4.64, "highest_plasma_frequency_eV": 5.23, "resistivity_times_mean_free_path_along_best_axis_1e-16_ohm_m2": 8.11, "resistivity_times_mean_free_path_along_worst_axis_1e-16_ohm_m2": 10.7, "spin_polarisation_of_current_percent": 73}, "structure": {"cell": {"a": 4.276, "b": 4.096, "c": 5.002}, "sites": [["Ni", "4c", 0.0765, 0.25, 0.1252], ["Cu", "4c", 0.0804, 0.25, 0.6253]], "relaxed_in": "r²SCAN", "starting_structure": "a calculated one from the Alexandria database"}, "ground_state": {"method": "r²SCAN", "program": "dft", "energy_above_hull_meV_per_atom": 79, "magnetic_order": "ferromagnetic", "kind_of_order_is_decided_in_this_method": false}, "notes_on_the_results": {"notes": ["The plasma frequency is 5.23 eV along c, 4.97 along a and 4.64 along b, with a root mean square of 4.95.", "The resistivity times λ is 8.11 × 10⁻¹⁶ Ω m² along c, 10.2 along a and 10.7 along b, with a harmonic mean of 9.54.", "The mean plasma frequency is 4.61 eV for the majority spin and 1.82 eV for the minority spin, which add in squares. In these sums the two spins have 0.17 and 1.09 states per eV and atom, with root-mean-square velocities of 7.29 and 1.13 × 10⁵ m/s. With one relaxation time, the current's spin polarisation is 73%, in favour of the majority spin.", "The remaining notes are on the crystal's structure and ground state.", "Another structure of this formula, one from the Materials Project in space group R-3m, lies 40 meV per atom below the crystal.", "The magnetic order is undecided, since the lowest states are too close to rank with confidence."]}, "run_times": {"this_property": ["r²SCAN single point with band energies, 7 runs (8 atoms, 1,008 k-points, spin-polarised): from 15 s (bands at 378 k-points) to 33 s (bands at 317 k-points) on 16 vCPUs (AMD EPYC), summing to 3.1 min.", "BoltzTraP2, band interpolation and Boltzmann transport, 3 runs (8 atoms, 19 bands): from 34 s (160 irreducible k-points) to 44 s (378 irreducible k-points) on 4 vCPUs (AMD EPYC), summing to 2.0 min.", "Together these used 58 vCPU-minutes."]}}